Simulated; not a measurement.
{"formula": "AgMgGaF6", "space_group": "P-31c", "property": "point defect", "of": {"defect": "Ag on Mg's site"}, "method": {"name": "HSE06 supercell at one k-point, with the atoms held where r²SCAN left them after a search in PBEsol, and corrected for its size", "program": "VASP 6.6.1, with our DFT code for the band gap and the permittivities, and pydefect 0.10.1 for the correction"}, "notes": ["VASP then ran HSE06 on four of the defect's structures and on the perfect cell, with the atoms held. Those are the states that were stable in r²SCAN or might become so, with any other spin that lay lowest in PBEsol but that neither of the two could hold, and the hybrid hasn't tested any other charge. The valence-band top is the perfect cell's highest level, moved by r²SCAN's step from its k-point to the true top, and the gap of 4.6 eV is HSE06's by our DFT code.", "The remaining notes are on the crystal's structure and ground state.", "r²SCAN puts Cu's and Ag's filled d levels too high, so such a compound's gap is typically 1 to 2 eV too narrow, and can close."], "caution": "Some of these results are doubtful; see the notes after them.", "structure": {"cell": {"a": 5.202, "c": 10.284}, "sites": [["Ag", "2b", 0, 0, 0], ["Mg", "2c", "1/3", "2/3", 0.25], ["Ga", "2d", "2/3", "1/3", 0.25], ["F", "12i", 0.0132, 0.3806, 0.6482]], "relaxed_in": "r²SCAN", "starting_structure": "a calculated one from the Alexandria database"}, "values": {"stable_charges": null, "transition_levels": null}, "ground_state": {"method": "r²SCAN", "program": "our DFT code", "energy_above_hull_meV_per_atom": 28, "magnetic_order": "none"}, "notes_on_the_results": {"notes": ["Charges from +1 to −3 were calculated, in a supercell of 72 atoms whose images lie 10.3 Å apart. There, at one mean-value k-point, away from Γ, VASP relaxed 21 defect structures with PBEsol, and then, with r²SCAN, the best at each charge that the defect held. A relaxation stops, often at its first step in the second functional, once it is predicted to gain under 4 meV more in the first or 8 meV in the second, and that gain is counted. One that runs out of steps may have up to 50 meV left. The size correction (after Kumagai and Oba) uses a static permittivity of 5.6.", "Its levels in HSE06 aren't settled, since not every run finished soundly.", "Counting from the valence-band top, the study from r²SCAN's energies, in the same gap, has (+1/0) at 0.79 eV; (0/−1) at 1.66 eV; (−1/−3) unsettled at 4.48 eV. Not all of that study's levels are settled.", "These further numbers aren't settled. By HSE06's own states, at 0, −1 and −3, (0/−1) lies 1.25 eV above the valence-band top."], "on_the_method": {"known_error": "This sort of defect wasn't checked systematically, but donors' levels deeper than 0.1 eV were 0.3 eV from measured ones on average, and anion vacancies' 0.5 eV."}}, "run_times": {"this_property": ["Our DFT code, r²SCAN single point, 2 runs (18 atoms): 8 s (48 k-points) and 14 s (196 k-points) on 4 vCPUs (AMD EPYC).", "Our DFT code, HSE06 single point with band energies (18 atoms, 48 k-points, bands at 2 k-points): 78 s on 16 vCPUs (Intel Xeon).", "Our DFT code, r²SCAN single point with band energies (18 atoms, 108 k-points, bands at 4 k-points): 12 s on 4 vCPUs (AMD EPYC).", "Our DFT code, r²SCAN DFPT Γ-point phonons, permittivity and Born charges with their ground state (18 atoms, 75 k-points, further k-points of its own for the field's response): 42 s on 16 vCPUs (AMD EPYC).", "pydefect, finite-size charge corrections, 32 runs: 1 to 3 s each on 4 vCPUs, summing to 71 s.", "Its runs, timed or not, include those on the perfect crystal, and the semilocal search for the defect's structures."]}}